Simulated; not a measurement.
{"formula": "CdIn2NpCl8", "space_group": "P2/m", "property": "Mössbauer parameters", "of": {"nucleus": "237Np"}, "method": {"name": "r²SCAN", "program": "dft", "known_error": "In our tests its isomer shifts missed 6 measured ones by 6 mm/s on average, of a range of 92."}, "notes": ["The parameters are for atoms at rest. They are calculated with harder PAW data than usual. Velocities are for the γ ray of 59.54 keV. They are calculated without the U, on the structure and in the magnetic order that r²SCAN+U gave. The coupling is eQVzz, for the ground level's tabulated quadrupole moment Q of +3886 mb (Stone, IAEA, INDC(NDS)-0833, 2021).", "The isomer shift is against NpAl₂, from the density at the nucleus by a straight line that is fitted to the measured shifts of 6 sites. So few sites, of which only one is in a metal, make the known error itself unsure. The one of Np(VI) was missed by 16 mm/s when it was left out of the fit. We haven't compared this nucleus's calculated couplings with measured ones.", "Spin–orbit coupling is left out, which can move the gradients at and beside In and Np. In our tests it moved some heavy elements' by next to nothing, and Bi's in Bi₂Se₃ by over half.", "The gradients are those of the magnetic state, whose order, uneven filling of the orbitals or slight distortion can give a site a gradient or an asymmetry that the structure's symmetry forbids.", "The remaining notes are on the crystal's structure and ground state.", "The ground state's moments on neptunium are the spins alone, without the orbital moments that spin–orbit coupling brings. The real moments on neptunium, and their order, may be quite different, or they may vanish.", "r²SCAN+U can choose the wrong magnetic order, or give one to a crystal that really has none."], "caution": "The crystal's structure or ground state is in some doubt; see the notes after the results.", "values": {"sites": {"Np": {"isomer_shift_mm_per_s": -3, "quadrupole_coupling_mm_per_s": null}}}, "structure": {"cell": {"a": 6.606, "b": 8.288, "c": 7.021, "beta": 92.52}, "sites": [["Cd", "1a", 0, 0, 0], ["In", "2l", 0.5, 0.2345, 0.5], ["Np", "1b", 0, 0.5, 0], ["Cl", "2m", 0.2031, 0, 0.2989], ["Cl", "2n", 0.2132, 0.5, 0.3204], ["Cl", "4o", 0.2295, 0.2665, 0.8708]], "relaxed_in": "r²SCAN+U (U = 1 eV on Np)", "starting_structure": "a calculated one from the Alexandria database"}, "ground_state": {"method": "r²SCAN+U", "program": "dft", "energy_above_hull_meV_per_atom": 142, "magnetic_order": "antiferromagnetic", "kind_of_order_is_decided_in_this_method": false}, "notes_on_the_results": {"notes": ["At Np the calculation gives a quadrupole coupling eQVzz of +18.85 mm/s, from Vzz = +9.63 at 90° to its shortest bond (to Cl) and η = 0.07, with Vzz in 10²¹ V/m².", "No quadrupole coupling is given as a value, since the f shell may be partly filled, and this calculation can't be relied on for which of its orbitals are filled.", "No hyperfine field is given, since at Np it usually comes mostly from the 5f electrons' orbital moment, which needs spin–orbit coupling.", "The remaining notes are on the crystal's structure and ground state.", "The magnetic order is undecided, since the lowest states are too close to rank with confidence.", "The electrons with a U may settle in several states, and this is the lowest that a search found in this cell."]}, "run_times": {"this_property": ["r²SCAN single point, 2 runs (24 atoms, spin-polarised): 40 s (18 k-points) and 94 s (48 k-points) on 16 vCPUs (Intel Xeon).", "r²SCAN single point with electric field gradients (24 atoms, 48 k-points, spin-polarised, 800 eV cutoff): 15 min on 16 vCPUs (Intel Xeon).", "Together these used 4.5 vCPU-hours."]}}